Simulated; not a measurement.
{"material": "Nb₄N₅ on GaN(0001)", "family": "contacts to nitride semiconductors", "design": {"semiconductor": "GaN", "face": "(0001)", "contact": "Nb4N5"}, "name": "Nb₄N₅ on GaN(0001)", "semiconductor": "GaN", "semiconductor_face": "(0001)", "contact": "Nb4N5", "contact_structure": "relaxed from COD 1539323", "contact_space_group": "I4/m", "spin": "none, so any magnetic order is left out", "terminating_element": null, "segregated_element": null, "method": "Periodic cells of alternating semiconductor and contact, each with two interfaces and its own orientation of the contact, which takes the strain. The learned potential PET-MAD chose each cell's endings and arrangement. Our DFT code then relaxed all but the semiconductor's middle in r²SCAN (PAW, 480 eV). A barrier joins r²SCAN's Fermi level to the bulk's HSE06 band edges through the electrostatic potential in that middle, with spin–orbit coupling in the valence edge. It is the named face's, and the interface energy is the mean of that face's and the opposite one's. The interface energy is against the bulk semiconductor and the strained contact, whose strain energy is the learned potential's, at the chemical potentials given, which are in the middle of any range that is left free, and against the pure element for any added atoms. That with no reservoir has each cell at the potentials that favour it least, of those that the two crystals allow. A relaxation has settled once its forces are under 0.12 eV/Å and the next step promises under 0.03 eV, or once they are under 0.35 eV/Å and two steps have gained under 0.03 eV.", "check_against_measurements": {"summary": "This method failed its comparison with measurements on such contacts. Against published electron barriers of 13 contacts on GaN and AlN, it was 1.16 eV off (root mean square), though studies of n-type and p-type layers differ by more than that among themselves. Within one study, the difference between two contacts was 1.00 eV off, which is worse than the 0.42 eV of predicting none. AlGaN₂, BN, most compounds and interface energies are unchecked. That comparison came before the search was made to favour stoichiometric faces, and a rerun of most of its cases was still worse than predicting none. The calculated gaps of GaN and AlN are 3.15 and 5.61 eV, against a measured 3.43 (Liu et al., MRS Proceedings) and 6.02 (Physical Review B 82, 075208, 2010). So these values are this method's, and aren't known to be a real contact's.", "properties": {}}, "notes": ["with one cell, the barrier is that of the arrangement found, and another search could give a different one", "on this polar face the barrier is rough, as the potential's slope in the semiconductor's middle is followed in a straight line to the face", "every interface is clean and at 0 K; the search lets the outer 3 to 4 Å of each crystal mix, which for a reactive metal can take up most or all of the contact, as that may be only 11 Å thick", "the search is short and can miss the lowest arrangement, and the barriers have no image lowering or band bending", "the k-mesh is shifted to leave out the zone's centre, so states at a band's very edge aren't sampled; a negative barrier means that the Fermi level lies in the band, and its size is rough", "VASP supplied the band edges' small steps from the k-mesh to the true extrema, and the spin–orbit shift", "the search could add or remove outer atoms, so the element that meets the contact needn't be the one that usually ends this face"], "electron_barrier_eV": 0.79, "hole_barrier_eV": 2.37, "hse06_band_gap_eV": 3.15, "interface_energy_J_per_m2": 0.96, "interface_energy_with_no_reservoir_J_per_m2": 1.11, "values_are": "means over the cells", "cells_without_a_result": 0, "barrier_standard_error_eV": 0.27, "barrier_standard_error_is": "from the 0.27 eV by which such a contact's cells usually scatter", "chemical_potentials_against_the_elements_eV": {"Ga": -0.65, "N": -0.65, "Nb": -1.96}, "cells": [{"contact_face": "(211)", "contact_strains_percent": [4.8, 3.6], "area_angstrom2": 44.0, "formula": "Ga40N70Nb23", "electron_barrier_eV": 0.79, "hole_barrier_eV": 2.37, "interface_energy_J_per_m2": 0.96, "rough_electron_barrier_at_the_opposite_face_eV": 1.8, "k_mesh": [6, 4, 1], "largest_force_eV_per_angstrom": 0.143, "relaxation_settled": true, "thickest_mixed_layer_angstrom": 0.0, "contact_atoms": 48, "contact_atoms_over_3.6_angstrom_from_the_semiconductors": 27, "structure_from_the_learned_potential": {"lattice_angstrom": [[0.0, 5.523, 0.0], [-7.971, -2.761, 0.0], [1.747, 2.664, 35.263]], "species": ["Nb", "Nb", "Nb", "Nb", "N", "N", "N", "N", "N", "Nb", "Nb", "N", "N", "N", "N", "Ga", "N", "Ga", "Ga", "Ga", "Ga", "N", "N", "N", "N", "Ga", "N", "Ga", "Ga", "Ga", "Ga", "N", "N", "N", "N", "N", "Ga", "Ga", "Ga", "Ga", "Ga", "N", "N", "N", "N", "N", "Ga", "Ga", "Ga", "Ga", "Ga", "N", "N", "N", "N", "N", "Ga", "Ga", "Ga", "Ga", "Ga", "N", "N", "N", "N", "N", "Ga", "Ga", "Ga", "Ga", "Ga", "N", "N", "N", "N", "N", "Ga", "Ga", "Ga", "Ga", "Ga", "N", "N", "N", "N", "N", "Ga", "Ga", "Ga", "Ga", "Ga", "N", "N", "N", "N", "N", "Nb", "Nb", "Nb", "Nb", "Nb", "N", "N", "N", "N", "N", "Nb", "Nb", "Nb", "Nb", "N", "N", "N", "N", "N", "Nb", "Nb", "Nb", "Nb", "N", "N", "N", "N", "N", "Nb", "Nb", "Nb", "Nb", "N", "N", "N", "N", "N"], "cartesian_positions_angstrom": [[-1.662, 2.738, -14.657], [-4.8, 2.813, -14.633], [-3.242, -0.21, -14.561], [-0.031, 0.004, -14.108], [-6.385, -1.786, -13.463], [0.0, 3.695, -13.423], [-1.696, 0.945, -13.385], [-3.206, 3.589, -13.36], [-4.664, 0.984, -13.33], [-6.352, 0.042, -12.773], [-3.086, 1.932, -12.216], [-6.375, -0.014, -10.804], [-1.755, 2.687, -10.723], [-3.18, 0.153, -10.689], [-4.635, 2.703, -10.686], [-1.591, 4.617, -10.219], [-7.957, 2.743, -10.699], [-0.095, 1.781, -10.149], [-6.352, 1.935, -10.145], [-4.672, -0.948, -10.148], [-3.221, 1.808, -9.676], [-7.973, -0.9, -8.162], [-6.358, 1.844, -8.15], [-4.777, -0.925, -8.151], [-1.608, 4.59, -8.152], [-0.01, 0.002, -7.543], [-3.183, 1.839, -7.84], [-6.371, 0.008, -7.525], [-3.178, -0.065, -7.421], [-4.832, 2.787, -7.418], [-1.539, 2.797, -7.428], [-6.373, 0.001, -5.543], [-3.188, -0.02, -5.478], [-4.8, 2.77, -5.478], [-0.0, 0.004, -5.551], [-1.573, 2.769, -5.481], [0.015, 1.834, -4.88], [-4.793, -0.914, -4.861], [-6.392, 1.837, -4.879], [-1.578, 4.608, -4.865], [-3.185, 1.843, -4.883], [0.0, 1.841, -2.917], [-4.783, -0.92, -2.917], [-6.377, 1.841, -2.917], [-1.594, 4.602, -2.917], [-3.188, 1.841, -2.917], [-6.377, 0.0, -2.277], [-3.188, 0.0, -2.277], [-4.783, 2.761, -2.277], [0.0, 0.0, -2.277], [-1.594, 2.761, -2.277], [-6.377, 0.0, -0.32], [-3.188, 0.0, -0.32], [-4.783, 2.761, -0.32], [0.0, 0.0, -0.32], [-1.594, 2.761, -0.32], [0.0, 1.841, 0.32], [-4.783, -0.92, 0.32], [-6.377, 1.841, 0.32], [-1.594, 4.602, 0.32], [-3.188, 1.841, 0.32], [0.0, 1.841, 2.277], [-4.783, -0.92, 2.277], [-6.377, 1.841, 2.277], [-1.594, 4.602, 2.277], [-3.188, 1.841, 2.277], [-6.377, 0.0, 2.917], [-3.188, 0.0, 2.917], [-4.783, 2.761, 2.917], [0.0, 0.0, 2.917], [-1.594, 2.761, 2.917], [-6.378, -0.001, 4.88], [-3.189, -0.001, 4.878], [-4.784, 2.76, 4.879], [-0.002, -0.0, 4.88], [-1.595, 2.76, 4.879], [-0.002, 1.841, 5.506], [-4.782, -0.921, 5.501], [-6.379, 1.842, 5.503], [-1.596, 4.601, 5.504], [-3.188, 1.84, 5.501], [-4.784, -0.922, 7.465], [-3.189, 1.839, 7.464], [-6.381, 1.845, 7.471], [-1.6, 4.598, 7.47], [-0.002, 1.84, 7.473], [-4.776, 2.759, 8.075], [-6.376, 0.006, 8.07], [-0.013, -0.005, 8.081], [-3.194, 0.0, 8.083], [-1.597, 2.759, 8.089], [-6.337, -0.028, 10.027], [-3.2, 0.022, 10.023], [-4.805, 2.751, 10.035], [-1.609, 2.749, 10.038], [-0.019, 0.003, 10.042], [-6.362, -1.821, 10.925], [-1.634, 0.916, 11.117], [-3.126, 3.713, 11.15], [-4.737, 0.914, 11.148], [-0.035, 3.666, 11.154], [-4.854, -0.986, 12.269], [-6.371, 1.894, 12.295], [-3.201, 1.813, 12.304], [-1.658, 4.632, 12.34], [-7.92, -0.95, 12.33], [-1.626, 2.78, 13.452], [-0.052, 5.413, 13.52], [-4.736, 2.683, 13.567], [-6.263, 0.068, 13.575], [-6.374, -1.831, 14.669], [-0.004, 3.608, 14.726], [-4.733, 0.88, 14.745], [-1.498, 0.959, 14.76], [-3.149, 3.576, 14.783], [-4.768, -0.923, 15.86], [-3.225, 1.698, 15.935], [-1.45, 4.637, 15.965], [-7.874, -1.018, 16.048], [-1.538, 2.723, 17.072], [-3.153, -0.164, 17.122], [-7.879, 2.72, 17.145], [-4.672, 2.781, 17.148], [-6.255, -0.075, 17.182], [-7.901, 0.917, 18.24], [-6.31, -1.955, 18.362], [-4.641, 0.912, 18.35], [-3.026, 3.546, 18.405], [-4.7, -0.914, 19.507], [-6.306, 1.659, 19.517], [-3.029, 1.712, 19.476], [-7.728, -0.935, 19.636], [-1.464, 4.478, 19.536]]}, "structure_relaxed_in_r2scan": {"lattice_angstrom": [[0.0, 5.523, 0.0], [-7.971, -2.761, 0.0], [1.743, 2.692, 35.281]], "species": ["Nb", "Nb", "Nb", "Nb", "N", "N", "N", "N", "N", "Nb", "Nb", "N", "N", "N", "N", "Ga", "N", "Ga", "Ga", "Ga", "Ga", "N", "N", "N", "N", "Ga", "N", "Ga", "Ga", "Ga", "Ga", "N", "N", "N", "N", "N", "Ga", "Ga", "Ga", "Ga", "Ga", "N", "N", "N", "N", "N", "Ga", "Ga", "Ga", "Ga", "Ga", "N", "N", "N", "N", "N", "Ga", "Ga", "Ga", "Ga", "Ga", "N", "N", "N", "N", "N", "Ga", "Ga", "Ga", "Ga", "Ga", "N", "N", "N", "N", "N", "Ga", "Ga", "Ga", "Ga", "Ga", "N", "N", "N", "N", "N", "Ga", "Ga", "Ga", "Ga", "Ga", "N", "N", "N", "N", "N", "Nb", "Nb", "Nb", "Nb", "Nb", "N", "N", "N", "N", "N", "Nb", "Nb", "Nb", "Nb", "N", "N", "N", "N", "N", "Nb", "Nb", "Nb", "Nb", "N", "N", "N", "N", "N", "Nb", "Nb", "Nb", "Nb", "N", "N", "N", "N", "N"], "cartesian_positions_angstrom": [[-1.65, 2.757, -14.575], [-4.816, 2.832, -14.584], [-3.198, -0.248, -14.488], [-0.042, 0.022, -13.997], [-6.352, -1.809, -13.418], [0.0, 3.668, -13.407], [-1.673, 0.957, -13.311], [-3.219, 3.627, -13.278], [-4.649, 1.008, -13.314], [-6.32, 0.044, -12.803], [-3.105, 1.959, -12.194], [-6.376, -0.014, -10.842], [-1.755, 2.696, -10.695], [-3.191, 0.157, -10.667], [-4.633, 2.698, -10.666], [-1.603, 4.622, -10.221], [-7.959, 2.742, -10.749], [-0.097, 1.782, -10.168], [-6.355, 1.927, -10.156], [-4.679, -0.948, -10.144], [-3.216, 1.804, -9.659], [-7.971, -0.903, -8.171], [-6.366, 1.841, -8.158], [-4.78, -0.925, -8.145], [-1.605, 4.592, -8.152], [-0.01, 0.002, -7.543], [-3.184, 1.841, -7.828], [-6.374, 0.006, -7.521], [-3.18, -0.064, -7.421], [-4.836, 2.784, -7.421], [-1.537, 2.796, -7.43], [-6.375, 0.002, -5.54], [-3.189, -0.021, -5.476], [-4.802, 2.77, -5.478], [-0.0, 0.003, -5.55], [-1.573, 2.768, -5.481], [0.014, 1.834, -4.881], [-4.794, -0.915, -4.863], [-6.393, 1.837, -4.881], [-1.58, 4.606, -4.867], [-3.186, 1.842, -4.887], [0.0, 1.841, -2.917], [-4.783, -0.92, -2.917], [-6.377, 1.841, -2.917], [-1.594, 4.602, -2.917], [-3.188, 1.841, -2.917], [-6.377, 0.0, -2.277], [-3.188, 0.0, -2.277], [-4.783, 2.761, -2.277], [0.0, 0.0, -2.277], [-1.594, 2.761, -2.277], [-6.377, 0.0, -0.32], [-3.188, 0.0, -0.32], [-4.783, 2.761, -0.32], [0.0, 0.0, -0.32], [-1.594, 2.761, -0.32], [0.0, 1.841, 0.32], [-4.783, -0.92, 0.32], [-6.377, 1.841, 0.32], [-1.594, 4.602, 0.32], [-3.188, 1.841, 0.32], [0.0, 1.841, 2.277], [-4.783, -0.92, 2.277], [-6.377, 1.841, 2.277], [-1.594, 4.602, 2.277], [-3.188, 1.841, 2.277], [-6.377, 0.0, 2.917], [-3.188, 0.0, 2.917], [-4.783, 2.761, 2.917], [0.0, 0.0, 2.917], [-1.594, 2.761, 2.917], [-6.377, 0.002, 4.876], [-3.188, 0.002, 4.875], [-4.782, 2.763, 4.871], [0.001, 0.002, 4.875], [-1.595, 2.763, 4.872], [-0.002, 1.844, 5.505], [-4.781, -0.922, 5.503], [-6.374, 1.845, 5.503], [-1.594, 4.602, 5.504], [-3.19, 1.844, 5.504], [-4.782, -0.924, 7.458], [-3.192, 1.845, 7.459], [-6.372, 1.849, 7.463], [-1.595, 4.603, 7.461], [0.001, 1.846, 7.463], [-4.774, 2.762, 8.111], [-6.369, 0.011, 8.066], [-0.005, -0.0, 8.074], [-3.192, 0.005, 8.08], [-1.598, 2.759, 8.099], [-6.35, -0.017, 10.019], [-3.181, 0.026, 10.005], [-4.819, 2.77, 10.064], [-1.638, 2.774, 10.027], [0.004, 0.017, 10.026], [-6.425, -1.726, 10.887], [-1.637, 0.844, 11.173], [-3.063, 3.778, 11.13], [-4.688, 0.991, 11.238], [-0.126, 3.709, 11.183], [-4.842, -0.985, 12.293], [-6.362, 1.888, 12.342], [-3.219, 1.868, 12.327], [-1.748, 4.703, 12.429], [-7.844, -0.921, 12.328], [-1.602, 2.8, 13.407], [-0.062, 5.342, 13.504], [-4.758, 2.798, 13.639], [-6.152, 0.082, 13.662], [-6.362, -1.858, 14.744], [-0.026, 3.62, 14.726], [-4.669, 0.956, 14.79], [-1.445, 0.985, 14.798], [-3.121, 3.608, 14.85], [-4.733, -0.838, 15.901], [-3.142, 1.721, 15.998], [-1.56, 4.698, 16.056], [-7.795, -1.06, 16.048], [-1.534, 2.753, 17.104], [-3.094, -0.108, 17.234], [-7.848, 2.765, 17.201], [-4.63, 2.832, 17.24], [-6.271, -0.051, 17.247], [-7.902, 1.034, 18.241], [-6.23, -1.909, 18.525], [-4.656, 0.906, 18.302], [-2.977, 3.54, 18.539], [-4.706, -0.912, 19.575], [-6.301, 1.676, 19.57], [-3.052, 1.763, 19.548], [-7.729, -0.902, 19.688], [-1.405, 4.498, 19.617]]}}], "notes_on_the_results": {"notes": ["the search could add or remove atoms at the chemical potentials given, as if from a reservoir, and the interface energy includes what that gained; had the two crystals been their only source, with pure elements left over, the same cells would give 1.11 J/m², or less if those elements reacted in turn"]}, "run_times": ["structure search with the learned potential PET-MAD, 3 runs (127 to 190 atoms): 669 to 1,107 s each on 16 vCPUs (AMD EPYC).", "r²SCAN relaxation in our DFT code (133 atoms): 280 s on 16 vCPUs (AMD EPYC).", "r²SCAN single point in our DFT code (133 atoms): 496 s on 16 vCPUs (AMD EPYC)."]}